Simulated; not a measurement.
{"formula": "Ca3Pd3Ge", "space_group": "Cmcm", "property": "Bader charges", "method": {"name": "r²SCAN, with Bader's analysis of the density", "program": "our DFT code", "known_error": "In our tests on over 100 crystals, our DFT code's and VASP's mean charges of an element differed by 0.01 e in the median, and by about 0.3 e at most, in perchlorates, where our DFT code's match a calculation with all the electrons."}, "notes": ["Sites are numbered by element in the order of the structure's list, and are given only where an element's atoms differ by 0.05 e or more.", "A Bader charge is not an oxidation state: in a salt it's usually smaller, and in an alloy it also counts how the atoms share the space.", "Our own script averages the atoms' charges, and gives any maximum of the density on a bond between two like atoms of a non-metal or metalloid to those atoms.", "Electrons between the atoms, as in an electride, count as an atom's unless the density has a maximum there."], "structure": {"cell": {"a": 4.174, "b": 10.629, "c": 13.948}, "sites": [["Ca", "4c", 0, 0.0055, 0.25], ["Ca", "8f", 0, 0.2859, 0.103], ["Pd", "4c", 0, 0.7133, 0.25], ["Pd", "8f", 0, 0.4276, 0.5868], ["Ge", "4a", 0, 0, 0]], "relaxed_in": "r²SCAN", "starting_structure": "a calculated one from the Alexandria database"}, "values": {"mean_charges_e": {"Ca": 1.36, "Pd": -1.2, "Ge": -0.48}, "charges_of_unlike_sites_e": {"Pd1": -1.48, "Pd2": -1.06}, "mean_basin_volumes_Å3": {"Ca": 14.7, "Pd": 28.5, "Ge": 25.0}}, "ground_state": {"method": "r²SCAN", "program": "our DFT code", "energy_above_hull_meV_per_atom": 55, "magnetic_order": "none"}, "run_times": {"this_property": ["Our DFT code, r²SCAN single point with Bader charges (14 atoms, 288 k-points): 17 s on 16 vCPUs (Intel Xeon)."]}}